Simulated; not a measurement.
{"formula": "Zr5Al3C", "space_group": "P6_3/mcm", "property": "plasma frequency and Fermi velocity", "method": {"name": "r²SCAN", "program": "The DFT code and BoltzTraP2 26.3.1", "known_error": "In our tests on 28 metals, its plasma frequencies missed the measured ones by 13% in the median and were mostly too high, most of all in the magnets Fe and FeSn, at 1.7 and 2.6 times the measured."}, "notes": ["BoltzTraP2 interpolated the bands from 884 irreducible k-points. The sums over the Fermi surface are at 300 K, without spin–orbit coupling. The plasma frequency is Drude's, unscreened. All electrons are taken to have one mean free path λ, which isn't calculated. Correlations that make electrons heavier are left out."], "structure": {"cell": {"a": 8.306, "c": 5.646}, "sites": [["Zr", "4d", "1/3", "2/3", 0], ["Zr", "6g", 0.2232, 0, 0.25], ["Al", "6g", 0.5989, 0, 0.25], ["C", "2b", 0, 0, 0]], "relaxed_in": "r²SCAN", "starting_structure": "a calculated one from the Materials Project"}, "values": {"plasma_frequency_eV": 3.37, "rms_fermi_velocity_1e5_m_per_s": 3.47, "resistivity_times_mean_free_path_1e-16_ohm_m2": 16.8, "lowest_plasma_frequency_eV": 2.0, "highest_plasma_frequency_eV": 5.1, "resistivity_times_mean_free_path_along_best_axis_1e-16_ohm_m2": 7.62, "resistivity_times_mean_free_path_along_worst_axis_1e-16_ohm_m2": 41.8}, "ground_state": {"method": "r²SCAN", "program": "dft", "energy_above_hull_meV_per_atom": 61, "magnetic_order": "none"}, "notes_on_the_results": {"notes": ["The plasma frequency is 2.00 eV in the ab plane and 5.10 along c, with a root mean square of 3.37.", "The resistivity times λ is 41.8 × 10⁻¹⁶ Ω m² in the ab plane and 7.62 along c, with a harmonic mean of 16.8."]}, "run_times": {"this_property": ["r²SCAN single point with band energies, 9 runs (18 atoms, 175 k-points): from 10 s (bands at 70 k-points) to 63 s (bands at 320 k-points) on 16 vCPUs, summing to 4.4 min.", "BoltzTraP2, band interpolation and Boltzmann transport, 5 runs (18 atoms): from 3 s (12 bands, 35 irreducible k-points) to 11 s (12 bands, 884 irreducible k-points) on 4 vCPUs (Intel Xeon), summing to 25 s.", "Together these used 72 vCPU-minutes."]}}